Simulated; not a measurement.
{"formula": "Ag2GeTe2S", "space_group": "Cmc2_1", "property": "Raman spectrum", "method": {"name": "harmonic modes at Γ, from force constants by displacements in r²SCAN+rVV10, and Born charges and Raman tensors by perturbation theory in r²SCAN, with Placzek's formula for a powder's areas at 532 nm and 300 K, off resonance", "program": "The DFT code, with our own scripts for the modes, their symmetries and their areas", "known_error": "In our tests on 40 insulators, half of 110 measured Raman lines were met within 1.4%, and nine in ten within 7%."}, "notes": ["Strongest means of largest area. Widths aren't calculated, and a narrow line may stand taller.", "Only a few kinds of bond are examined in naming a mode's motion, so it may also stretch others.", "Stability away from Γ wasn't calculated.", "The values leave out spin–orbit coupling.", "The remaining notes are on the crystal's structure and ground state.", "r²SCAN+rVV10 puts Cu's and Ag's filled d levels too high, so such a compound's gap is typically 0.6 to 1.1 eV too narrow, and can close."], "caution": "Some of these results are doubtful; see the notes after them.", "values": {"lines_allowed_by_symmetry": 33, "strongest_line_cm-1": null, "strongest_line_percent_of_area": null, "strongest_line_efficiency_1e-9_per_cm_per_sr": null, "total_efficiency_1e-9_per_cm_per_sr": null, "lines": [{"frequency_cm-1": 21, "symmetry": "A2", "area_percent_of_strongest": null, "kinetic_energy_and_motion": "Ag 67%, Te 29%"}, {"frequency_cm-1": 26, "symmetry": "A1", "area_percent_of_strongest": null, "kinetic_energy_and_motion": "Ag 62%, Te 36%"}, {"frequency_cm-1": 32, "symmetry": "B1", "area_percent_of_strongest": null, "kinetic_energy_and_motion": "Ag 58%, Te 42%"}, {"frequency_cm-1": 36, "symmetry": "B2", "area_percent_of_strongest": null, "kinetic_energy_and_motion": "Ag 73%, Te 15%"}, {"frequency_cm-1": 37, "symmetry": "A2", "area_percent_of_strongest": null, "kinetic_energy_and_motion": "Ag 58%, Te 34%"}, {"frequency_cm-1": 40, "symmetry": "A1", "area_percent_of_strongest": null, "kinetic_energy_and_motion": "Ag 67%"}, {"frequency_cm-1": 57, "symmetry": "B2", "area_percent_of_strongest": null, "kinetic_energy_and_motion": "Ag 61%, Te 29%"}, {"frequency_cm-1": 57, "symmetry": "A2", "area_percent_of_strongest": null, "kinetic_energy_and_motion": "Te 47%, Ag 40%"}, {"frequency_cm-1": 58, "symmetry": "B1", "area_percent_of_strongest": null, "kinetic_energy_and_motion": "Ag 48%, Te 40%"}, {"frequency_cm-1": 75, "symmetry": "B1", "area_percent_of_strongest": null, "kinetic_energy_and_motion": "Ag 85%"}, {"frequency_cm-1": 84, "symmetry": "A2", "area_percent_of_strongest": null, "kinetic_energy_and_motion": "Ag 56%, Te 37%"}, {"frequency_cm-1": 88, "symmetry": "A1", "area_percent_of_strongest": null, "kinetic_energy_and_motion": "Ge 64%, Ag 19%"}, {"frequency_cm-1": 102, "symmetry": "B2", "area_percent_of_strongest": null, "kinetic_energy_and_motion": "Ag 50%, Te 27%, Ge 19%"}, {"frequency_cm-1": 118, "symmetry": "B1", "area_percent_of_strongest": null, "kinetic_energy_and_motion": "Te 75%, Ag 17%"}, {"frequency_cm-1": 119, "symmetry": "A2", "area_percent_of_strongest": null, "kinetic_energy_and_motion": "Te 68%, Ag 25%"}, {"frequency_cm-1": 122, "symmetry": "A1", "area_percent_of_strongest": null, "kinetic_energy_and_motion": "Ag 46%, Te 39%"}, {"frequency_cm-1": 127, "symmetry": "B2", "area_percent_of_strongest": null, "kinetic_energy_and_motion": "Te 60%, Ag 38%"}, {"frequency_cm-1": 128, "symmetry": "A1", "area_percent_of_strongest": null, "kinetic_energy_and_motion": "Te 64%, Ag 30%"}, {"frequency_cm-1": 132, "symmetry": "A2", "area_percent_of_strongest": null, "kinetic_energy_and_motion": "Te 57%, Ag 41%"}, {"frequency_cm-1": 135, "symmetry": "A1", "area_percent_of_strongest": null, "kinetic_energy_and_motion": "Te 61%, Ag 34%"}, {"frequency_cm-1": 137, "symmetry": "B1", "area_percent_of_strongest": null, "kinetic_energy_and_motion": "Te 57%, Ag 42%"}, {"frequency_cm-1": 140, "symmetry": "B2", "area_percent_of_strongest": null, "kinetic_energy_and_motion": "Te 69%, Ag 22%"}, {"frequency_cm-1": 161, "symmetry": "B2", "area_percent_of_strongest": null, "kinetic_energy_and_motion": "Ge 63%, Ag 17%"}, {"frequency_cm-1": 188, "symmetry": "B2", "area_percent_of_strongest": null, "kinetic_energy_and_motion": "Te 47%, Ge 47%"}, {"frequency_cm-1": 200, "symmetry": "A1", "area_percent_of_strongest": null, "kinetic_energy_and_motion": "Ge 44%, Te 36%, S 17%"}, {"frequency_cm-1": 209, "symmetry": "A2", "area_percent_of_strongest": null, "kinetic_energy_and_motion": "S 85%"}, {"frequency_cm-1": 209, "symmetry": "B1", "area_percent_of_strongest": null, "kinetic_energy_and_motion": "S 84%"}, {"frequency_cm-1": 244, "symmetry": "B2", "area_percent_of_strongest": null, "kinetic_energy_and_motion": "S 91%; stretches Ge–S"}, {"frequency_cm-1": 248, "symmetry": "B1", "area_percent_of_strongest": null, "kinetic_energy_and_motion": "Ge 73%, Te 27%"}, {"frequency_cm-1": 250, "symmetry": "A2", "area_percent_of_strongest": null, "kinetic_energy_and_motion": "Ge 73%, Te 27%"}, {"frequency_cm-1": 252, "symmetry": "A1", "area_percent_of_strongest": null, "kinetic_energy_and_motion": "S 76%, Ge 21%; stretches Ge–S"}, {"frequency_cm-1": 298, "symmetry": "A1", "area_percent_of_strongest": null, "kinetic_energy_and_motion": "S 80%, Ge 18%; stretches Ge–S"}, {"frequency_cm-1": 321, "symmetry": "B2", "area_percent_of_strongest": null, "kinetic_energy_and_motion": "S 72%, Ge 27%; stretches Ge–S"}], "optical_modes_by_where_symmetry_allows_them": {"Raman": "8A2", "Raman and infrared": "9A1 + 7B1 + 9B2"}, "mean_electronic_permittivity": 11.96}, "structure": {"cell": {"a": 13.102, "b": 7.352, "c": 6.824}, "sites": [["Ag", "8b", 0.1386, 0.1679, 0], ["Ge", "4a", 0, 0.355, 0.4977], ["Te", "8b", 0.1633, 0.1932, 0.3988], ["S", "4a", 0, 0.3616, 0.8517]], "relaxed_in": "r²SCAN+rVV10", "starting_structure": "a calculated one from the Alexandria database"}, "ground_state": {"method": "r²SCAN+rVV10", "program": "dft", "energy_above_hull_meV_per_atom": 59, "magnetic_order": "none"}, "notes_on_the_results": {"notes": ["In r²SCAN+rVV10 the crystal has almost no gap, so any laser would be in resonance.", "In r²SCAN+rVV10 the least direct gap is only 0.47 eV, under our limit of 0.7 eV, below which a response of third order depends strongly on the gap, and may not be converged. So the lines' areas are unsettled, and nothing that rests on them counts as a value.", "Its lines under 50 cm⁻¹ aren't counted among the strongest, in the shares or in the efficiencies. They lie close to the laser's own line, and their areas go nearly as the inverse square of an unsure frequency. As calculated, and in percent of the strongest line above 50 cm⁻¹, those areas are under 1 at 21, 15 at 26, 14 at 32, 10 at 36, under 1 at 37 and 5 at 40 cm⁻¹.", "By the unsettled areas, the line of largest area above 50 cm⁻¹, at 200 cm⁻¹ and of symmetry A1, has an efficiency of 95669 × 10⁻⁹ per cm and steradian, and 51% of the area of all the transverse lines above 50 cm⁻¹. Together, they have 188323 × 10⁻⁹ per cm and steradian.", "In the vibration at 200 cm⁻¹, with the largest move of an atom taken as 0.1 Å, the first-order changes of length include −0.01 to +0.02 Å for Ge–S (2.31 to 2.42 Å long), +0.08 Å for Ag–S (2.52 Å long), −0.10 Å for Ge–Te (2.54 Å long) and 0.00 to +0.02 Å for Ag–Te (2.75 to 2.87 Å long, and changing most at 2.87).", "With a least direct gap of only 0.47 eV in r²SCAN+rVV10, the Raman strengths are rough, and in our test a gap of 1.2 eV gave ZnO the wrong strongest line. They grow fast as a gap narrows, so any error in the gap shows in them, and a laser of 2.33 eV that is near the real gap, or above it, gives other strengths, by resonance.", "Polar modes are given at their transverse frequencies, with only the Raman area that is scattered within about 15 cm⁻¹ of those. Their longitudinal and oblique waves scatter at other frequencies, up to 337 cm⁻¹, and are left out of the lines, the total and the shares."]}, "run_times": {"this_property": ["r²SCAN+rVV10 finite-difference Γ-point phonons with their ground state (12 atoms, 120 k-points): 3.7 min on 16 vCPUs (AMD EPYC).", "r²SCAN DFPT permittivity and Born charges with their ground state (12 atoms, 120 k-points, further k-points of its own for the field's response): 9.4 min on 4 vCPUs (Intel Xeon 6975P-C).", "r²SCAN DFPT Raman tensors and χ⁽²⁾ with their ground state (12 atoms, 36 k-points, 392-point k-mesh for the density and further k-points of its own for the field's response): 64 min on 16 vCPUs (AMD EPYC).", "Together these used 19 vCPU-hours."]}}